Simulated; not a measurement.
{"formula": "CoTi2O2(PO4)2", "space_group": "P2_1/c", "property": "magnetic ground state among collinear orders", "method": {"name": "r²SCAN+U (U = 2.3 eV on Co and 1.4 eV on Ti)", "program": "dft", "known_error": "On oxides and halides with a U in our tests, it told rightly whether a magnet has a net moment or is an antiferromagnet in 158 of 184, missed measured ordered moments by 0.3 μB on average, and gave an order to 10 of 11 that really have none. Its competing phases and elements may have used one too. Put on one zero, their energies agreed within 0.13 meV per atom in nine of ten, but about one magnetic run in fifty ended in another state."}, "notes": ["The moments are spins alone, and a site's is that within a sphere whose radius is about 0.4 of its atom's shortest bond.", "In our tests on oxides, the gap in r²SCAN with a U missed measured ones by 0.5 eV on average, and was about as often too wide as too narrow."], "caution": "Some of these results are doubtful; see the notes after them.", "values": {"magnetic_order": "ferromagnetic", "kind_of_order_is_decided_in_this_method": false, "net_moment_μB_per_formula_unit": 3.0, "magnetisation_T": 0.2, "site_moments_μB": {"Co": 2.63}, "list_of_orders": [{"order": "spins opposed in half of the Co–Co pairs at 5.19 Å, all at 7.36 Å and none at 7.39 Å", "energy_meV_per_magnetic_atom": -0.1}, {"order": "spins opposed in half of the Co–Co pairs at 5.19 Å, none at 7.36 Å and none at 7.39 Å", "energy_meV_per_magnetic_atom": -0.1}, {"order": "spins opposed in half of the Co–Co pairs at 5.19 Å, all at 7.36 Å and all at 7.39 Å", "energy_meV_per_magnetic_atom": -0.1}, {"order": "spins opposed in half of the Co–Co pairs at 5.19 Å, none at 7.36 Å and all at 7.39 Å", "energy_meV_per_magnetic_atom": -0.1}, {"order": "spins opposed in all of the Co–Co pairs at 5.19 Å, none at 7.36 Å and none at 7.39 Å", "energy_meV_per_magnetic_atom": 0.0}, {"order": "parallel spins", "energy_meV_per_magnetic_atom": 0}]}, "structure": {"cell": {"a": 7.364, "b": 7.393, "c": 7.298, "beta": 119.11}, "sites": [["Co", "2a", 0, 0, 0], ["Ti", "4e", 0.267, 0.2231, 0.791], ["P", "4e", 0.2463, 0.6239, 0.9963], ["O", "4e", 0.0574, 0.7495, 0.4081], ["O", "4e", 0.2235, 0.0027, 0.3182], ["O", "4e", 0.2327, 0.1629, 1.0039], ["O", "4e", 0.2576, 0.5111, 0.1775], ["O", "4e", 0.4411, 0.7401, 0.0746]], "relaxed_in": "r²SCAN+U (U = 2.3 eV on Co and 1.4 eV on Ti)", "starting_structure": "a calculated one from the Materials Project"}, "ground_state": {"method": "r²SCAN+U", "program": "dft", "energy_above_hull_meV_per_atom": 0}, "notes_on_the_results": {"notes": ["By their coarse meshes of k-points, the list's energies can be several meV off.", "The lowest orders that were compared lie within 1 meV per magnetic atom of each other, so in this method the crystal would order only below about 10 K, if at all, unless other pairs of spins couple more strongly.", "The magnetic order is undecided, since the lowest states are too close to rank with confidence. One of them has opposed spins and no net moment, and the values are for another.", "This is the lowest state found from 11 collinear starts. The list's distances and energies, per Co, are from rougher runs with fewer k-points, on the structure relaxed from parallel spins. The differences below zero are too small for those runs to tell, and weren't followed up. In the rougher runs, an opposed order at −0.1 meV per Co has a gap in r²SCAN+U that is 0.06 eV wider than parallel spins'. The list leaves out further states, from 0.0 up.", "The electrons with a U may settle in several states, and this is the lowest that a search found in this cell."]}}